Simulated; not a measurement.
{"formula": "Na3PuSb2Se6", "space_group": "C2/m", "property": "effective masses", "method": {"name": "r²SCAN+rVV10 without spin–orbit coupling or phonons, as the bare bands' conductivity masses, averaged over each edge's carriers at 300 K", "program": "The DFT code and BoltzTraP2 26.3.1"}, "notes": ["A carrier's mass is the harmonic mean over directions.", "The distance to the next band is the least at one k-point, among the states within 0.1 eV of the edge.", "The masses are averaged over magnetic domains.", "The moments are held in their order, which a real crystal may have lost at 300 K. Another order, even of nearly the same energy, can halve or double a heavy mass.", "Values are capped at 50 mₑ. A heavier mass is only rough, and the interpolation's noise can make it far too light.", "In reality an actinide's 5f bands are much changed by spin–orbit coupling and by correlation, which are left out, so the figures for any edge that is made of them are only a rough guide.", "The remaining notes are on the crystal's structure and ground state.", "A partly filled 5f shell has several states in r²SCAN, and a calculation can end in one that is up to 0.1 eV per atom above the lowest, with another gap and another ranking of the magnetic orders.", "r²SCAN puts the filled 5f levels of plutonium too high and the empty ones too low, so the real gap may be much wider than r²SCAN's.", "The ground state leaves out spin–orbit coupling, which may narrow its gap.", "r²SCAN+rVV10 can choose the wrong magnetic order, or give one to a crystal that really has none."], "caution": "Some of these results are doubtful; see the notes after them.", "structure": {"cell": {"a": 7.196, "b": 12.474, "c": 7.292, "beta": 109.16}, "sites": [["Na", "2a", 0, 0, 0], ["Na", "4g", 0, 0.3311, 0], ["Pu", "2d", 0, 0.5, 0.5], ["Sb", "4h", 0, 0.1666, 0.5], ["Se", "4i", 0.2416, 0, 0.7368], ["Se", "8j", 0.2473, 0.3308, 0.7357]], "relaxed_in": "r²SCAN+rVV10", "starting_structure": "a calculated one from the Alexandria database"}, "values": {"electron_mass_mₑ": 38, "electron_masses_by_direction_mₑ": {"at 10° from c": 28, "along b": 37, "at 10° from the normal to the bc plane": "over 50"}, "electron_density_of_states_mass_mₑ": 14, "effective_density_of_conduction_states_at_300_K_per_cm3": 1.4e+21, "distance_to_the_next_conduction_band_of_its_spin_eV": 0.0, "hole_mass_mₑ": "over 50", "hole_masses_by_direction_mₑ": {"along b": "over 50", "at 9° from the normal to the bc plane": "over 50", "at 9° from c": "over 50"}, "hole_density_of_states_mass_mₑ": 24, "effective_density_of_valence_states_at_300_K_per_cm3": 2.9e+21, "distance_to_the_next_valence_band_of_its_spin_eV": 0.04}, "ground_state": {"method": "r²SCAN+rVV10", "program": "dft", "energy_above_hull_meV_per_atom": 15, "magnetic_order": "antiferromagnetic"}, "notes_on_the_results": {"notes": ["Electrons: 27.8 mₑ at 10° from c, 37.3 along b and 60 at 10° from the normal to the bc plane, with a harmonic mean of 37.8. Their density-of-states mass, with all bands and valleys, is 14.3 mₑ. At the edge's own wavevector, the next band of its spin lies 0.08 eV higher. Among the states within 0.1 eV of the edge, that vertical distance falls to zero.", "Holes: 95 mₑ along b, 240 at 9° from the normal to the bc plane and 960 at 9° from c, with a harmonic mean of 190. Their density-of-states mass, with all bands and valleys, is 23.6 mₑ. At the edge's own wavevector, the next band of its spin lies 0.10 eV lower. Among the states within 0.1 eV of the edge, that vertical distance falls to about 0.04 eV.", "HSE06 puts a band edge in another valley, so the masses may differ from these.", "The gap of these bands, 1.04 eV, is well under HSE06's, 1.97, so their edges may be other states than the real ones, or have other shapes.", "The magnetic cell is twice as large as the crystal's primitive cell. That folds the bands, so the next band can be the same one, brought from another wavevector.", "The remaining notes are on the crystal's structure and ground state.", "The ground state's moments on plutonium are the spins alone, without the orbital moments that spin–orbit coupling brings. The real moments on plutonium, and their order, may be quite different, or they may vanish."], "on_the_method": {"known_error": "We have no test on magnets or on bands as narrow as its electrons' and holes', whose masses depend strongly on the functional, and whose real carriers often hop as small polarons."}}, "run_times": {"this_property": ["r²SCAN+rVV10 single point with band energies, 6 runs (24 atoms, 96 k-points, spin-polarised): from 9.3 min (bands at 1 k-point) to 17 min (bands at 320 k-points) on 32 vCPUs (Intel Xeon), summing to 81 min.", "BoltzTraP2, band interpolation and Boltzmann transport (24 atoms, 16 bands, 587 irreducible k-points): 7 s on 4 vCPUs (AMD EPYC).", "Together these used 43 vCPU-hours."]}}